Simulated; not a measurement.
{"formula": "Pd6SnBi", "space_group": "P4/mmm", "property": "Bader charges", "method": {"name": "r²SCAN, with Bader's analysis of the density", "program": "our DFT code", "known_error": "In our tests on over 100 crystals, our DFT code's and VASP's mean charges of an element differed by 0.01 e in the median, and by about 0.3 e at most, in perchlorates, where our DFT code's match a calculation with all the electrons."}, "notes": ["A Bader charge is not an oxidation state: in a salt it's usually smaller, and in an alloy it also counts how the atoms share the space.", "Our own script averages the atoms' charges, and gives any maximum of the density on a bond between two like atoms of a non-metal or metalloid to those atoms.", "Electrons between the atoms, as in an electride, count as an atom's unless the density has a maximum there.", "The values leave out spin–orbit coupling."], "structure": {"cell": {"a": 4.058, "c": 8.083}, "sites": [["Pd", "1a", 0, 0, 0], ["Pd", "1b", 0, 0, 0.5], ["Pd", "4i", 0, 0.5, 0.241], ["Sn", "1c", 0.5, 0.5, 0], ["Bi", "1d", 0.5, 0.5, 0.5]], "relaxed_in": "r²SCAN", "starting_structure": "a calculated one, made by putting other elements into a structure from the Materials Project or the Crystallography Open Database and relaxing it with the learned potential PET-OMat"}, "values": {"mean_charges_e": {"Pd": -0.25, "Sn": 0.87, "Bi": 0.66}, "mean_basin_volumes_Å3": {"Pd": 16.4, "Sn": 15.6, "Bi": 18.8}}, "ground_state": {"method": "r²SCAN", "program": "our DFT code", "energy_above_hull_meV_per_atom": 10, "magnetic_order": "none"}, "run_times": {"this_property": ["Our DFT code, r²SCAN single point with Bader charges (8 atoms, 648 k-points): 22 s on 4 vCPUs (AMD EPYC)."]}}